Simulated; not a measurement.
{"formula": "CrBr3", "space_group": "R-3", "property": "relaxed structure and ground state", "method": {"name": "SCAN", "program": "VASP 6.6.1", "in_general": "The crystal is relaxed with density functional theory in VASP, a plane-wave PAW code, using SCAN, a meta-GGA functional, with spin. DFT starts from a learned potential's guess (PET-MAD or PET-OMat) where that lies near the starting structure, and from the starting structure too where the guess goes far. A few collinear magnetic orders are tried wherever a moment survives, and the relaxation keeps the starting symmetry unless such an order lowers it. All this is at 0 K, for perfectly ordered crystals, without zero-point energy, spin–orbit coupling, a Hubbard U or long-range dispersion forces. VASP gives the energies, forces and stresses, and our own optimiser moves the atoms and the cell, with the stress corrected for the finite cutoff.", "caveats": ["It is sometimes given in P3, a subgroup of this structure's R-3."]}, "caution": "Some of these results are doubtful; see the notes after them.", "structure": {"cell": {"a": 6.368, "c": 18.954}, "sites": [["Cr", "6c", 0, 0, 0.1665], ["Br", "18f", -0.0218, 0.3121, 0.0911]], "relaxed_in": "SCAN", "starting_structure": "a measured one from the Crystallography Open Database", "before_relaxation": {"space_group": "R-3", "cell": {"a": 6.26, "c": 18.2}, "sites": [["Cr", "6c", 0, 0, 0.1667], ["Br", "18f", 0, 0.3333, 0.0887]]}}, "values": {"volume_Å3_per_atom": 27.73, "density_g_per_cm3": 4.37, "formation_energy_eV_per_atom": -1.087, "band_gap_eV": 2.49, "least_direct_gap_eV": 2.52, "magnetic_order": "ferromagnetic", "net_spin_moment_μB_per_formula_unit": 3.0, "largest_atomic_spin_moment_μB": 2.79}, "measured": ["Measured at an unlisted temperature: a = 6.260 Å and c = 18.200 Å (Kongelige Norske Videnskapers Selskab, Forhandlinger 5, 42, 1932; COD 1010151). Cells that old were often given in kX units, and so may be 0.2% too short. The relaxed volume is 7.8% larger. In the measured cell, the relaxed fractional coordinates put every atom within 0.15 Å of its measured place."], "notes_on_the_results": {"notes": ["Relaxed CrBr₃: space group R-3, 8 atoms in the primitive cell, 27.73 Å³ per atom, 4.37 g/cm³", "Neighbours: Cr has 6 Br at 2.51 Å [CrBr₆ octahedron, angles 86 to 93°]. Br has 2 Cr at 2.51 Å (94° apart). The shortest Cr–Cr distance is 3.68 Å.", "The strongest bonds, judged by their lengths, form layers, and the shortest contact between those is Br–Br at 4.02 Å.", "DFT ends in this structure both from the starting structure and from a learned potential's guess.", "Formation energy: −1.087 eV per atom, from antiferromagnetic bcc Cr (space group Im-3m) and solid Br₂ (space group Cmce).", "Magnetism: undecided, since the lowest states are too close to rank with confidence. One has opposed spins and no net moment, and the results here are for another, which is ferromagnetic, with a net moment of 3.00 μB per formula unit (μ₀M = 0.315 T). The moments within atomic spheres, whose radii are about 0.4 of each atom's shortest bond and so grow with it, are Cr 2.79 μB.", "This is the lowest state found from ten collinear starts. On the structure relaxed from parallel spins, rougher runs with fewer k-points give the states these energies in meV per Cr, by the share of Cr–Cr pairs that are opposed: parallel, 0; none at 3.68 Å, all at 6.32 Å and all at 7.31 Å, 0.0; 1/3 at 3.68 Å, all at 6.32 Å and 5/9 at 7.31 Å, +4.9; 1/3 at 3.68 Å, all at 6.32 Å and 2/3 at 7.31 Å, +5.0; all at 3.68 Å, all at 6.32 Å and 1/3 at 7.31 Å, +12.4. With each relaxed and with the full k-points, the best other state lies 0.1 meV per Cr higher. The gap depends on the order: in SCAN and on the same k-points, the other state, with opposed spins and no net moment, has a gap that is 0.13 eV wider. The list leaves out further states, from +5.1 up.", "Band gap (SCAN): 2.49 eV, indirect, from a point near k = (0.36, 0.09, 0.78) to a point near k = (0.21, 0.29, 1.05). At their nearest, the two edges' k-points lie 0.23 Å⁻¹ apart. Both edges belong to the majority spin. The least direct gap within one spin is 2.52 eV, at a point near k = (0.28, 0.2, 0.98). Here k is in the reciprocal axes of the conventional cell."]}, "run_times": {"this_calculation": ["VASP, SCAN single point, 8 runs (light settings): from 2.0 min (8 atoms, 25 k-points) to 7.5 min (16 atoms, 16 k-points, spin-polarised) on 4 vCPUs (AMD EPYC), summing to 33 min.", "VASP, SCAN single point, 5 runs (spin-polarised, light settings): from 4.1 min (16 atoms, 16 k-points) to 13 min (32 atoms, 8 k-points) on 16 vCPUs (AMD EPYC), summing to 34 min.", "The learned potential PET-OMat, finite-difference Hessian to precondition DFT's relaxation, 5 runs: from 8 s (16 atoms) to 11 s (8 atoms) on 4 vCPUs (AMD EPYC), summing to 47 s.", "VASP, SCAN relaxation, 4 runs (8 atoms, spin-polarised): from 7.9 min (25 k-points, 3 steps) to 29 min (25 k-points, 8 steps) on 16 vCPUs, summing to 64 min.", "VASP, SCAN relaxation (16 atoms, 50 k-points, spin-polarised, 3 steps): 22 min on 32 vCPUs (AMD EPYC).", "VASP, SCAN single point with band energies (8 atoms, 100 k-points, bands at 157 k-points, spin-polarised): 23 min on 16 vCPUs (AMD EPYC).", "Together these used 47 vCPU-hours."]}}